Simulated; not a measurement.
{"formula": "Sr4MnTaO8", "space_group": "Cmmm", "property": "effective masses", "method": {"name": "r²SCAN+U without spin–orbit coupling or phonons, as the bare bands' conductivity masses, averaged over each edge's carriers at 300 K", "program": "The DFT code and BoltzTraP2 26.3.1", "known_error": "We have no test on magnets, whose masses depend strongly on the functional and the U."}, "notes": ["A carrier's mass is the harmonic mean over directions.", "The distance to the next band is the least at one k-point, among the states within 0.1 eV of the edge.", "The masses are averaged over magnetic domains.", "The moments are held in their order, which a real crystal may have lost at 300 K. Another order, even of nearly the same energy, can halve or double a heavy mass.", "Values are capped at 50 mₑ. A heavier mass is only rough, and the interpolation's noise can make it far too light.", "These masses can depend strongly on the U, and with the same U two codes differed by a quarter in one of our tests. Real carriers in such a crystal may hop as small polarons, which are left out.", "The remaining notes are on the crystal's structure and ground state.", "In our tests on oxides, the gap in r²SCAN with a U missed measured ones by 0.5 eV on average, and was about as often too wide as too narrow.", "r²SCAN+U can choose the wrong magnetic order, or give one to a crystal that really has none."], "caution": "Some of these results are doubtful; see the notes after them.", "values": {"electron_mass_mₑ": 1.6, "electron_masses_by_direction_mₑ": {"along a": 1.1, "along c": 1.1, "along b": 8.2}, "electron_density_of_states_mass_mₑ": 1.8, "effective_density_of_conduction_states_at_300_K_per_cm3": 6.3e+19, "distance_to_the_next_conduction_band_of_its_spin_eV": 1.2, "hole_mass_mₑ": 0.73, "hole_masses_by_direction_mₑ": {"along a": 0.49, "along c": 0.49, "along b": "over 50"}, "hole_density_of_states_mass_mₑ": 2.1, "effective_density_of_valence_states_at_300_K_per_cm3": 7.6e+19, "distance_to_the_next_valence_band_of_its_spin_eV": 1.65}, "structure": {"cell": {"a": 5.663, "b": 12.419, "c": 5.65}, "sites": [["Sr", "4i", 0, 0.3537, 0], ["Sr", "4j", 0, 0.1425, 0.5], ["Mn", "2a", 0, 0, 0], ["Ta", "2c", 0.5, 0, 0.5], ["O", "4i", 0, 0.1566, 0], ["O", "4j", 0, 0.3376, 0.5], ["O", "8o", 0.2557, 0, 0.2554]], "relaxed_in": "r²SCAN+U (U = 1.7 eV on Mn)", "starting_structure": "a guess, made by putting other elements into another crystal's structure, and relaxing or resizing it with learned potentials"}, "ground_state": {"method": "r²SCAN+U", "program": "dft", "energy_above_hull_meV_per_atom": 0, "magnetic_order": "antiferromagnetic"}, "notes_on_the_results": {"notes": ["Holes: 0.49 mₑ along a, 0.49 along c and 1800 along b, with a harmonic mean of 0.73. Their density-of-states mass, with all bands and valleys, is 2.10 mₑ. At the edge's own wavevector, the next band of its spin lies 1.87 eV lower. Among the states within 0.1 eV of the edge, that vertical distance falls to about 1.65 eV.", "The gap of these bands, 1.01 eV, is well under HSE06's, 2.53, but HSE06 can overstate the gaps of such compounds, so either may be the nearer.", "The magnetic cell is twice as large as the crystal's primitive cell. That folds the bands, so the next band can be the same one, brought from another wavevector."]}, "run_times": {"this_property": ["r²SCAN+U single point with band energies, 5 runs (28 atoms, 128 k-points, spin-polarised): from 45 s (bands at 44 k-points) to 2.7 min (bands at 320 k-points) on 16 vCPUs (AMD EPYC), summing to 9.8 min.", "BoltzTraP2, band interpolation and Boltzmann transport (28 atoms, 4 bands, 546 irreducible k-points): 4 s on 4 vCPUs (Intel Xeon).", "Together these used 2.6 vCPU-hours."]}}